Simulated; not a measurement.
{"formula": "Cs2KCuCl6", "space_group": "Fm-3m", "property": "magnetic ground state among collinear orders", "method": {"name": "r²SCAN+rVV10", "program": "dft", "known_error": "On insulators without a U in our tests, it told rightly whether a magnet has a net moment or is an antiferromagnet in 124 of 135, missed measured ordered moments by 0.4 μB on average, and gave an order to 9 of 22 that really have none. Its competing phases and elements may have used any of our builds. Put on one zero, their energies agreed within 0.13 meV per atom in nine of ten, but about one magnetic run in fifty ended in another state."}, "notes": ["The moments are spins alone, and a site's is that within a sphere whose radius is about 0.4 of its atom's shortest bond.", "Without a U, the gap in r²SCAN+rVV10 of a compound with moments on an open d shell can be several times too narrow."], "caution": "Some of these results are doubtful; see the notes after them.", "structure": {"cell": {"a": 10.535}, "sites": [["Cs", "8c", 0.25, 0.25, 0.25], ["K", "4a", 0, 0, 0], ["Cu", "4b", 0.5, 0.5, 0.5], ["Cl", "24e", 0.2779, 0, 0]], "relaxed_in": "r²SCAN+rVV10", "starting_structure": "a calculated one from the Alexandria database"}, "values": {"magnetic_order": "antiferromagnetic", "kind_of_order_is_decided_in_this_method": true, "net_moment_μB_per_formula_unit": 0.0, "site_moments_μB": {"Cu": [0.85, -0.85], "Cl": [0.15, -0.15]}, "list_of_orders": [{"order": "the ground state's order (spins opposed in half of the Cu–Cu pairs at 7.45 Å)", "energy_meV_per_magnetic_atom": -8.8}, {"order": "spins opposed in 2/3 of the Cu–Cu pairs at 7.45 Å", "energy_meV_per_magnetic_atom": -4.2}, {"order": "parallel spins", "energy_meV_per_magnetic_atom": 0}, {"order": "no moments", "energy_meV_per_magnetic_atom": 537}]}, "ground_state": {"method": "r²SCAN+rVV10", "program": "dft", "energy_above_hull_meV_per_atom": 21}, "notes_on_the_results": {"notes": ["By their coarse meshes of k-points, the list's energies can be several meV off.", "Spins are opposed in half of the Cu–Cu pairs at 7.45 Å and in all at 10.53 Å. The spins form alternating (111) layers, 6.1 Å apart. With its spins parallel, the net moment is 2.00 μB per formula unit, which counts the spin outside the spheres too.", "This is the lowest state found from four collinear starts. The list's distances and energies, per Cu, are from rougher runs with fewer k-points, on the structure relaxed from parallel spins. With the full k-points, and relaxed only where that promised a gain, this state lies 8.8 meV per Cu below parallel spins. Relaxing this order promised next to no gain, so its structure is the one to which the parallel start relaxed. In the list, the state at +537 is a metal."]}}